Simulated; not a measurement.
{"material": "amorphous Sb₃₃Sn₁₅Se₅₂", "family": "selector and phase-change alloys", "design": {"base": "Se", "second": "Sn", "second_percent": 15, "third": "Sb", "third_percent": 33, "fourth": null, "fourth_percent": 0}, "nominal_atomic_percent": {"Sb": 33.0, "Se": 52.0, "Sn": 15.0}, "method": "One cell of this glass, which learned potentials quenched from the melt and DFT then relaxed. One cell's values scatter about the glass's. The melts were cooled under a load, which was chosen to bring six trial glasses near their measured densities. So fast a quench leaves more disorder than a real glass has, and the composition may really crystallise or unmix. VASP then calculated the cells in r²SCAN+rVV10 at one k-point, without spin. A cell counts as relaxed if no force is over 0.15 eV/Å. A learned potential proposes how the ions follow a strain or a field, and directions in which it slides are pinned. That can leave one cell's modulus a fifth too high. The moduli are Voigt's averages, an upper bound. Neighbours are counted within 0.4 Å of the sum of their covalent radii but not across four-membered rings, and their means are over the atoms. The mean bond length averages each kind of bond's median. The formation energy is from the elements' crystals and molecules, whose runs had their own cutoff and k-meshes, with no correction. The electrons' responses are plain r²SCAN's. The spectrum is of independent electrons on a finer mesh, with the empty bands raised by HSE06's shift. Tauc's line is fitted where α is 100,000 to 400,000 per cm. The index is at 1550 nm, from that spectrum alone. The index leaves out the defects' absorption, below the Tauc gap or under 0.25 eV in r²SCAN. A nearly gapless cell's index can be a fifth from the others'.", "check_against_measurements": {"summary": "Against measurements on chalcogenide films and glasses, this method's mean error, and its root-mean-square error in a change, were: density 3% low and 4% (32 cases, and 1 with no value); Young's modulus 14% low and 20% (32 cases); index 7% high and 11% (18 cases); dielectric constant κ 4% high and 24% (8 cases, and 2 with no value); Tauc gap 22% low and 29% (27 cases). Over amorphous materials of all sorts, they were 1% high and 2% for 50 bond lengths, and 1% high and 13% for 53 coordination numbers. Between like materials the Tauc gap did no better than predicting no change. There were too few cases to judge dielectric constant κ. No formation energy or thermal conductivity was compared.", "properties": {"density": {"bar": "met", "least_change_taken_as_resolved": "10%"}, "Young's modulus": {"bar": "missed, with an error in a change of 20%, against a bar of 13% and 44% for predicting no change", "least_change_taken_as_resolved": "22%"}, "refractive index": {"bar": "missed, with an error in a change of 11%, against a bar of 3.5% and 22% for predicting no change", "least_change_taken_as_resolved": "13%"}, "mean bond length": {"bar": "missed, with an error in a change of 2.7% among films, against a bar of 2% and 22% for predicting no change", "least_change_taken_as_resolved": "4%"}, "mean coordination number": {"bar": "missed, with an error in a change of 13% (15% among films), against a bar of 10% and 69% for predicting no change", "least_change_taken_as_resolved": "17%"}}, "failed": {"Tauc gap, between like materials": "an error in a change of 29%, against a bar of 9% and 24% for predicting no change"}}, "atoms_in_the_cell": {"Sb": 34, "Se": 53, "Sn": 15}, "density_g_per_cm3": 5.549, "youngs_modulus_gpa": 24.332, "mean_coordination": 2.765, "mean_bond_length_angstrom": 2.735, "formation_energy_ev_per_atom": -0.219, "bulk_modulus_gpa": 21.697, "shear_modulus_gpa": 9.265, "failures": [], "structure_from_the_learned_potential": {"cubic_cell_side_angstrom": 14.367, "positions_angstrom": {"Sb": [[12.607, 7.83, 8.048], [2.36, 9.439, 9.33], [8.175, 3.636, 2.664], [10.059, 6.481, 7.882], [1.083, 4.469, 2.373], [6.362, 13.057, 2.761], [10.827, 2.713, 5.529], [10.698, 9.633, 14.097], [0.883, 2.955, 14.297], [13.713, 5.138, 13.128], [2.558, 0.214, 12.809], [1.879, 12.669, 3.933], [7.869, 3.529, 9.311], [9.239, 6.632, 11.88], [4.524, 3.995, 5.206], [4.39, 9.198, 12.812], [3.253, 8.693, 2.781], [0.36, 2.575, 8.508], [6.173, 7.482, 5.196], [13.501, 11.822, 7.458], [2.903, 5.223, 11.125], [4.597, 1.977, 1.816], [9.039, 14.022, 3.025], [5.265, 12.793, 10.773], [12.085, 11.761, 2.566], [11.71, 3.789, 1.924], [10.389, 14.301, 9.305], [13.156, 14.225, 12.208], [3.548, 3.813, 13.698], [5.69, 6.937, 14.157], [14.22, 10.644, 4.224], [8.815, 9.741, 3.124], [1.453, 7.265, 12.843], [13.121, 5.84, 4.994]], "Se": [[5.158, 0.604, 4.082], [0.458, 4.439, 10.363], [12.377, 1.553, 10.242], [3.199, 6.972, 8.754], [4.123, 12.435, 7.616], [8.694, 8.328, 9.205], [5.942, 1.911, 8.304], [3.194, 6.216, 4.802], [12.19, 8.223, 5.496], [12.366, 14.168, 3.344], [6.977, 12.697, 12.746], [9.47, 1.853, 7.71], [13.627, 2.919, 3.495], [6.297, 5.078, 11.131], [3.273, 11.054, 1.656], [11.691, 13.704, 7.163], [10.547, 5.104, 10.107], [7.825, 1.416, 1.21], [9.328, 4.97, 13.933], [8.572, 1.985, 11.385], [0.68, 13.87, 6.024], [11.126, 12.629, 11.777], [12.943, 5.943, 1.212], [5.743, 9.273, 7.122], [0.34, 8.217, 10.489], [11.554, 7.787, 12.436], [6.398, 11.379, 4.736], [1.424, 9.527, 6.922], [8.757, 7.858, 4.969], [11.676, 10.137, 8.862], [10.707, 5.135, 3.953], [6.532, 5.482, 6.835], [9.458, 12.383, 1.017], [4.85, 1.169, 11.975], [3.225, 6.17, 0.599], [10.807, 8.424, 2.02], [0.374, 8.916, 2.339], [5.928, 8.33, 2.008], [7.919, 12.356, 8.792], [2.078, 0.788, 9.453], [14.055, 12.54, 0.277], [3.051, 12.13, 12.075], [10.215, 11.476, 4.515], [5.842, 4.745, 2.949], [0.344, 12.201, 9.714], [12.338, 4.486, 7.083], [8.162, 9.064, 13.645], [3.469, 14.166, 0.838], [2.64, 2.611, 3.493], [2.359, 3.741, 7.253], [5.752, 9.942, 10.681], [11.914, 1.245, 14.109], [8.234, 2.423, 4.912]], "Sn": [[1.18, 10.309, 0.072], [8.34, 10.737, 11.354], [6.04, 10.742, 0.443], [7.113, 3.51, 13.22], [6.071, 7.22, 9.03], [11.136, 3.209, 12.223], [0.35, 0.179, 2.024], [3.98, 2.688, 9.842], [13.198, 10.45, 11.196], [8.502, 10.207, 7.127], [3.049, 0.436, 6.819], [9.457, 14.261, 13.432], [1.432, 6.275, 6.834], [3.642, 10.657, 5.466], [6.498, 13.542, 6.792]]}}, "structure_relaxed_by_dft": {"cubic_cell_side_angstrom": 14.461, "positions_angstrom": {"Sb": [[12.383, 7.749, 8.132], [2.106, 9.868, 9.411], [8.226, 4.018, 2.842], [9.814, 6.424, 7.984], [1.157, 4.513, 2.291], [6.197, 13.382, 2.98], [10.824, 2.66, 5.505], [10.735, 9.739, 14.426], [1.032, 3.083, 14.231], [13.867, 5.21, 13.046], [2.536, 0.252, 12.808], [1.929, 12.674, 3.764], [7.91, 3.418, 9.322], [9.308, 6.722, 12.021], [4.436, 3.945, 5.121], [4.549, 9.556, 13.1], [3.347, 8.85, 2.855], [0.259, 2.427, 8.497], [6.149, 7.478, 5.361], [13.636, 11.661, 7.304], [2.619, 5.369, 10.865], [4.644, 2.152, 1.569], [8.964, 14.24, 3.263], [5.389, 12.912, 10.814], [12.152, 11.786, 2.693], [11.891, 3.895, 1.756], [10.608, 14.292, 9.352], [13.267, 14.133, 12.444], [3.753, 3.852, 13.779], [5.79, 7.199, 14.308], [0.053, 10.532, 4.014], [8.951, 9.706, 3.341], [1.388, 7.395, 12.74], [13.249, 5.802, 5.089]], "Se": [[5.134, 0.601, 4.695], [0.225, 4.566, 10.085], [12.498, 1.483, 10.426], [3.039, 6.982, 8.845], [4.353, 12.568, 7.676], [8.566, 8.281, 9.353], [6.038, 1.799, 8.394], [3.107, 6.193, 4.829], [12.407, 8.219, 5.573], [12.476, 14.168, 3.538], [7.119, 12.894, 12.836], [9.631, 1.669, 7.736], [13.781, 2.917, 3.328], [6.389, 4.925, 11.098], [3.315, 11.137, 1.593], [12.035, 13.736, 7.266], [10.702, 5.276, 10.286], [8.267, 1.689, 1.503], [9.411, 4.965, 13.998], [8.707, 1.902, 11.414], [0.768, 13.643, 6.014], [11.114, 12.659, 12.065], [13.217, 6.008, 1.063], [5.668, 9.323, 7.217], [0.21, 8.282, 10.433], [11.588, 7.985, 12.64], [6.471, 11.48, 4.739], [1.565, 9.538, 6.899], [8.769, 7.769, 5.16], [11.589, 10.107, 8.894], [10.875, 5.157, 3.776], [6.371, 5.524, 7.065], [9.481, 12.599, 1.274], [4.82, 1.211, 11.988], [3.342, 6.258, 0.43], [10.861, 8.342, 2.144], [0.346, 8.996, 1.965], [5.941, 8.492, 2.134], [8.049, 12.388, 8.996], [2.047, 0.81, 9.546], [14.036, 12.522, 0.296], [3.081, 12.288, 12.03], [10.405, 11.387, 4.738], [5.742, 4.867, 2.975], [0.388, 12.019, 9.612], [12.165, 4.419, 7.066], [8.215, 9.226, 13.869], [3.545, 14.37, 0.728], [2.721, 2.568, 3.339], [2.121, 3.53, 6.986], [5.796, 10.115, 10.856], [12.177, 1.172, 14.257], [8.244, 2.927, 5.179]], "Sn": [[1.273, 10.468, 14.311], [8.475, 10.934, 11.412], [6.339, 11.019, 0.535], [7.266, 3.451, 13.24], [5.899, 7.252, 9.186], [11.201, 3.15, 12.254], [0.197, 0.159, 2.013], [4.008, 2.724, 9.847], [13.082, 10.372, 11.239], [8.477, 10.26, 7.338], [3.07, 0.342, 6.85], [9.591, 14.419, 13.687], [1.372, 6.1, 6.857], [3.768, 10.818, 5.479], [6.709, 13.709, 6.655]]}}, "run_times": ["melt and quench on a learned NEP in LAMMPS, and an anneal on PET-MAD-S 1.6, 6 runs (98 to 102 atoms): 1,102 to 1,351 s each on 4 vCPUs (AMD EPYC).", "r²SCAN+rVV10 relaxation in VASP, 5 runs (98 to 102 atoms): 437 to 1,344 s each on 16 vCPUs (AMD EPYC, Intel Xeon).", "r²SCAN response to a field in VASP, 2 runs (98 to 102 atoms): 2,811 to 2,894 s each on 16 vCPUs (AMD EPYC, Intel Xeon).", "r²SCAN+rVV10 force constants in VASP (102 atoms): 897 s on 16 vCPUs (AMD EPYC).", "r²SCAN+rVV10 elastic constants in VASP, 5 runs (98 to 102 atoms): 839 to 2,397 s each on 16 vCPUs (AMD EPYC, Intel Xeon).", "HSE06 levels in VASP, 3 runs (98 to 102 atoms): 176 to 334 s each on 16 vCPUs (AMD EPYC, Intel Xeon).", "r²SCAN optical spectrum in VASP, 3 runs (98 to 102 atoms): 360 to 477 s each on 16 vCPUs (AMD EPYC, Intel Xeon).", "r²SCAN response to a field in VASP, with no result: 5,291 s on 16 vCPUs (Intel Xeon)."]}